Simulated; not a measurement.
{"material": "amorphous SiO₂/largely crystalline HfO₂ with an oxide layer of 50% Ga and 50% Sc", "family": "dipole layers between amorphous silica and largely crystalline hafnia", "design": {"dopant": "Ga", "codopant": "Sc", "share": 50}, "added_cations_1e14_per_cm2": {"Ga": 3.63, "Sc": 3.63}, "method": "Learned potentials made this structure. NEP89 quenched the two films, and PET-MAD relaxed them, and then, with every mass set to 25 u, melted the middle of the stack at 5000 K, held it at 3200 K for 4.5 ps, cooled it to 1400 K in 9 ps and then to 100 K, and relaxed it. r²SCAN at 500 eV (PAW, Γ point, dipole correction) then relaxed it for up to 12 steps, towards 0.12 eV/Å. Atoms tagged 0 stayed where the potentials put them, and those tagged 2 moved as one body. The undoped stacks' and crystalline oxides' values were calculated beforehand in the DFT code, with the same PAW files. A threshold shift is the vacuum step of a blank, which is the same stack with a layer of HfO₂, less this stack's.", "check_against_measurements": "This method missed its check: for six elements, differences between mean shifts were 0.32 V off, where 0.25 was allowed and predicting no change gives 0.44. That supports a large change's direction, and not its size. The other quantities are unchecked. No measured shift was compared for Ga. Measured with Sc alone, in other stacks: −0.05 V for a whole film of its oxide, with fixed charge taken out (Adachi et al., ECS Transactions 11(4), 157, 2007).", "limits": "There is no silicon channel, gate metal or fixed charge, and the layer was put at the interface by hand. The potentials have no explicit long-range electrostatics. PET-MAD's energies favour large dipoles more than r²SCAN's do, so it probably exaggerates differences between layers. The slab's free faces can set its gap. The melt's height is fixed by an assumed volume for each oxide, which the added thickness mostly repeats.", "note": "This is one small glass. Its step scatters from glass to glass by 0.6 to 1.2 V, depending on the layer, so only the mean of many is a prediction. A state's shares are as the DFT code divides it among the atoms, and another division would give other shares.", "zero_of_the_shifts": "The blank only adds HfO₂ to HfO₂, which should shift nothing, yet its vacuum step lies 0.26 ± 0.05 V from that of the stack with no layer, for an unknown cause. So the zero of these shifts is unsure by about that much, and those from the blank were mostly more negative than the measured ones. This layer's mean shift is negative from the blank and positive from the stack with no layer, so the calculation doesn't show which way it moves a threshold.", "threshold_shift_of_all_cells_V": {"mean": -0.052, "standard_error": 0.061, "cells": 126, "mean_from_the_stack_with_no_layer": 0.207}, "r2SCAN": {"vacuum_step_hafnia_less_silica_eV": -1.806, "slab_gap_eV": 4.063, "highest_filled_state_shares": {"O": 0.96, "Si": 0.04, "Hf": 0.0, "Sc": 0.0, "Ga": 0.0}, "lowest_empty_state_shares": {"O": 0.39, "Si": 0.0, "Hf": 0.61, "Sc": 0.01, "Ga": 0.0}, "threshold_shift_V": -0.019, "largest_force_left_eV_per_angstrom": 0.075, "dopants": {"Ga": {"effective_coordination_number": 4.37, "oxygen_bond_angstrom": 1.883, "share_of_its_oxygens_on_Si": 0.19, "share_of_its_oxygens_on_Hf": 0.81}, "Sc": {"effective_coordination_number": 3.9, "oxygen_bond_angstrom": 2.022, "share_of_its_oxygens_on_Si": 0.5, "share_of_its_oxygens_on_Hf": 0.56}}, "Si_O_Si_bridges": 41, "oxygens_on_one_Si": 14, "O_O_bonds": 0}, "structure_from_the_learned_potentials": {"cell_angstrom": [10.5, 10.5, 29.0], "elements": "O Si O O O O O O Si Si O O O Si O O O Si O O Si O O O Si Si O Si Si Si Si O O O O O O Si Si O Si O Si O O O O O Si Si O O O Si O O O Si O O Si O Si O O Si Si O O O O O Hf O O O Hf O O O O O O O O O Hf O Hf O O O O O O O Hf O O O O O Hf O Hf O O O Hf O Hf Hf Hf O O O Hf O Hf Hf O O O Hf Hf O Hf O Hf O O Hf O O O Hf O Hf Hf Hf O Hf O O O O O O Sc O Sc O Ga O O O Ga O Ga O Ga Sc O Sc", "tags": "11000011000111110101000110110001100010001001010111000100100101010110100021211122221122221212212211122111121222221212111121122122212211111212211111111111111111111111", "positions_angstrom": [[6.942, 4.936, 13.216], [0.8, 1.092, 9.443], [7.84, 9.416, 5.845], [8.157, 5.403, 7.634], [1.144, 0.239, 6.091], [3.814, 4.537, 5.832], [4.624, 9.466, 10.605], [6.396, 0.93, 9.964], [5.002, 1.686, 6.367], [2.759, 5.348, 6.795], [5.724, 2.92, 5.621], [5.108, 9.633, 14.858], [3.906, 0.432, 8.983], [4.123, 0.329, 15.261], [0.341, 7.02, 12.444], [5.471, 6.55, 14.792], [7.448, 3.324, 9.142], [0.152, 6.635, 14.039], [1.737, 1.59, 8.214], [3.537, 1.166, 11.644], [8.158, 5.497, 6.006], [0.932, 2.723, 5.893], [3.029, 6.828, 6.213], [9.551, 4.85, 9.917], [9.518, 7.773, 11.715], [9.995, 9.21, 8.897], [8.873, 0.847, 18.137], [5.544, 5.129, 14.007], [6.322, 9.556, 6.411], [4.019, 7.942, 6.829], [8.679, 4.283, 8.684], [4.906, 5.696, 10.291], [9.875, 8.412, 10.296], [1.177, 5.092, 6.693], [6.14, 9.698, 8.029], [0.122, 8.522, 5.848], [4.518, 4.608, 12.762], [4.744, 5.787, 8.691], [5.435, 4.437, 6.076], [9.903, 0.354, 8.947], [8.391, 5.439, 12.828], [5.652, 0.36, 5.75], [0.051, 3.935, 6.471], [8.398, 6.581, 11.667], [9.838, 3.474, 7.866], [5.112, 3.204, 10.356], [8.956, 8.503, 7.884], [1.698, 10.495, 10.314], [3.328, 0.094, 10.48], [6.113, 2.41, 9.326], [4.578, 7.365, 8.265], [5.369, 8.294, 5.997], [9.338, 4.465, 5.517], [5.617, 2.964, 16.337], [8.583, 6.984, 5.606], [2.973, 9.179, 6.738], [0.364, 2.327, 10.33], [1.333, 9.26, 6.695], [5.412, 1.902, 7.912], [2.703, 4.069, 11.183], [9.041, 8.372, 6.263], [3.822, 0.838, 18.298], [1.845, 1.586, 6.594], [8.966, 8.944, 12.673], [5.596, 4.886, 7.638], [4.297, 4.413, 11.113], [5.383, 10.288, 9.343], [3.397, 1.702, 6.184], [9.35, 4.144, 12.541], [3.217, 5.222, 8.377], [0.969, 8.95, 8.252], [6.674, 5.241, 5.377], [6.491, 7.784, 23.197], [4.026, 2.684, 19.974], [10.447, 6.046, 23.57], [8.385, 1.332, 13.543], [8.707, 10.054, 14.227], [9.327, 2.589, 20.016], [2.389, 9.542, 23.617], [5.194, 9.534, 23.566], [2.708, 4.287, 21.793], [10.488, 4.298, 21.607], [7.08, 7.413, 18.23], [7.268, 4.577, 18.78], [2.39, 6.036, 23.611], [7.963, 0.788, 21.806], [6.489, 0.785, 23.193], [7.635, 9.538, 23.623], [0.342, 4.343, 19.567], [10.494, 0.789, 21.61], [4.27, 7.874, 17.723], [10.439, 2.549, 23.561], [2.713, 0.787, 21.802], [9.609, 8.349, 17.887], [5.244, 7.779, 21.608], [7.966, 7.792, 21.812], [1.345, 1.132, 15.601], [2.891, 10.15, 16.158], [4.667, 3.588, 17.621], [5.237, 4.284, 21.6], [2.383, 2.541, 23.612], [3.037, 1.138, 14.307], [2.764, 2.532, 18.192], [9.422, 6.095, 19.81], [0.458, 4.276, 16.271], [10.496, 7.803, 21.617], [0.186, 7.939, 14.98], [7.96, 4.293, 21.8], [3.828, 6.036, 22.084], [7.63, 2.538, 23.612], [9.078, 6.042, 22.096], [1.24, 4.29, 23.19], [5.479, 7.936, 19.42], [5.243, 0.78, 21.605], [1.796, 4.603, 17.968], [5.192, 6.03, 23.562], [2.769, 9.558, 18.145], [2.103, 2.924, 16.26], [0.314, 7.897, 19.508], [7.991, 9.527, 18.367], [5.188, 2.537, 23.559], [7.151, 2.811, 16.723], [4.524, 5.983, 19.706], [1.246, 7.792, 23.2], [1.24, 0.791, 23.195], [5.333, 3.94, 15.085], [3.829, 9.537, 22.089], [7.635, 6.035, 23.621], [9.073, 2.542, 22.087], [1.479, 6.158, 19.903], [10.445, 9.55, 23.581], [3.824, 2.538, 22.082], [6.585, 2.222, 19.379], [4.055, 9.385, 19.891], [9.362, 9.561, 20.001], [5.453, 0.587, 19.465], [6.069, 9.916, 17.776], [6.486, 4.286, 23.188], [0.01, 0.872, 19.444], [9.082, 9.542, 22.101], [2.714, 7.79, 21.805], [5.51, 4.027, 19.507], [1.364, 2.551, 19.643], [10.235, 2.699, 15.344], [9.059, 6.166, 14.132], [4.959, 1.528, 15.96], [9.806, 3.738, 17.91], [10.41, 0.013, 14.938], [2.826, 2.526, 12.743], [1.694, 7.804, 17.947], [0.456, 4.038, 11.055], [0.931, 2.564, 12.938], [9.382, 7.663, 16.194], [1.005, 5.431, 14.694], [7.889, 8.804, 15.795], [6.736, 9.505, 20.044], [8.3, 5.972, 18.306], [1.354, 9.696, 19.622], [8.162, 2.716, 18.301], [1.279, 0.874, 17.68], [9.684, 2.58, 13.55], [2.838, 6.276, 18.427], [9.382, 5.921, 16.794], [5.769, 8.19, 15.986]]}, "structure_after_r2SCAN": {"cell_angstrom": [10.5, 10.5, 29.0], "elements": "O Si O O O O O O Si Si O O O Si O O O Si O O Si O O O Si Si O Si Si Si Si O O O O O O Si Si O Si O Si O O O O O Si Si O O O Si O O O Si O O Si O Si O O Si Si O O O O O Hf O O O Hf O O O O O O O O O Hf O Hf O O O O O O O Hf O O O O O Hf O Hf O O O Hf O Hf Hf Hf O O O Hf O Hf Hf O O O Hf Hf O Hf O Hf O O Hf O O O Hf O Hf Hf Hf O Hf O O O O O O Sc O Sc O Ga O O O Ga O Ga O Ga Sc O Sc", "tags": "11000011000111110101000110110001100010001001010111000100100101010110100021211122221122221212212211122111121222221212111121122122212211111212211111111111111111111111", "positions_angstrom": [[7.284, 4.819, 13.313], [0.814, 1.085, 9.459], [7.84, 9.416, 5.845], [8.157, 5.403, 7.634], [1.144, 0.239, 6.091], [3.814, 4.537, 5.832], [4.607, 9.391, 10.531], [6.361, 0.921, 9.971], [5.002, 1.686, 6.367], [2.759, 5.348, 6.795], [5.724, 2.92, 5.621], [5.401, 9.716, 14.842], [3.892, 0.373, 8.909], [4.398, 0.409, 15.215], [0.564, 7.029, 12.365], [5.826, 6.616, 14.743], [7.448, 3.324, 9.142], [0.48, 6.638, 13.98], [1.737, 1.59, 8.214], [3.576, 1.086, 11.506], [8.158, 5.497, 6.006], [0.932, 2.723, 5.893], [3.029, 6.828, 6.213], [9.568, 4.892, 9.881], [9.688, 7.786, 11.75], [9.995, 9.21, 8.897], [9.085, 0.942, 18.075], [5.839, 5.186, 13.988], [6.322, 9.556, 6.411], [4.019, 7.942, 6.829], [8.679, 4.283, 8.684], [4.945, 5.724, 10.273], [9.906, 8.42, 10.298], [1.177, 5.092, 6.693], [6.14, 9.698, 8.029], [0.122, 8.522, 5.848], [4.829, 4.804, 12.721], [4.744, 5.787, 8.691], [5.435, 4.437, 6.076], [9.903, 0.354, 8.947], [8.689, 5.398, 12.871], [5.652, 0.36, 5.75], [0.051, 3.935, 6.471], [8.596, 6.561, 11.737], [9.838, 3.474, 7.866], [5.146, 3.221, 10.384], [8.956, 8.503, 7.884], [1.681, 10.428, 10.278], [3.312, -0.011, 10.388], [6.108, 2.405, 9.331], [4.578, 7.365, 8.265], [5.369, 8.294, 5.997], [9.338, 4.465, 5.517], [5.834, 3.056, 16.291], [8.583, 6.984, 5.606], [2.973, 9.179, 6.738], [0.548, 2.326, 10.453], [1.333, 9.26, 6.695], [5.412, 1.902, 7.912], [2.816, 4.106, 11.333], [9.041, 8.372, 6.263], [4.069, 0.918, 18.206], [1.845, 1.586, 6.594], [9.2, 8.943, 12.749], [5.596, 4.886, 7.638], [4.42, 4.469, 11.176], [5.375, 10.271, 9.323], [3.397, 1.702, 6.184], [9.715, 4.13, 12.509], [3.217, 5.222, 8.377], [0.969, 8.95, 8.252], [6.674, 5.241, 5.377], [6.736, 7.872, 23.117], [4.262, 2.75, 19.896], [10.693, 6.133, 23.491], [8.49, 1.371, 13.508], [8.824, 10.119, 14.249], [9.561, 2.679, 19.94], [2.635, 9.63, 23.538], [5.44, 9.621, 23.487], [2.953, 4.374, 21.714], [10.734, 4.385, 21.527], [7.339, 7.501, 18.18], [7.483, 4.693, 18.724], [2.635, 6.124, 23.532], [8.209, 0.875, 21.726], [6.735, 0.872, 23.114], [7.881, 9.626, 23.544], [0.59, 4.433, 19.495], [10.74, 0.876, 21.53], [4.544, 7.94, 17.616], [10.685, 2.637, 23.481], [2.959, 0.874, 21.723], [9.899, 8.48, 17.814], [5.49, 7.866, 21.529], [8.212, 7.879, 21.733], [1.538, 1.199, 15.349], [3.104, 10.26, 16.04], [4.874, 3.674, 17.555], [5.482, 4.371, 21.521], [2.629, 2.628, 23.533], [3.4, 1.22, 14.195], [2.961, 2.579, 18.083], [9.662, 6.192, 19.739], [0.668, 4.358, 16.205], [10.742, 7.89, 21.538], [0.548, 7.938, 14.914], [8.206, 4.38, 21.721], [4.073, 6.123, 22.004], [7.876, 2.626, 23.532], [9.324, 6.129, 22.017], [1.485, 4.378, 23.11], [5.714, 8.031, 19.339], [5.488, 0.868, 21.526], [2.042, 4.665, 17.878], [5.438, 6.117, 23.483], [2.954, 9.692, 18.059], [2.252, 2.93, 16.158], [0.567, 7.989, 19.439], [8.238, 9.606, 18.29], [5.434, 2.624, 23.48], [7.373, 2.939, 16.67], [4.745, 6.078, 19.64], [1.491, 7.879, 23.121], [1.486, 0.878, 23.115], [5.5, 4.013, 15.043], [4.075, 9.625, 22.009], [7.881, 6.122, 23.542], [9.319, 2.63, 22.007], [1.729, 6.237, 19.817], [10.691, 9.637, 23.502], [4.07, 2.625, 22.003], [6.816, 2.317, 19.317], [4.281, 9.471, 19.797], [9.592, 9.638, 19.927], [5.684, 0.679, 19.389], [6.306, 9.981, 17.705], [6.731, 4.373, 23.109], [0.249, 0.954, 19.348], [9.328, 9.629, 22.021], [2.96, 7.877, 21.726], [5.727, 4.113, 19.428], [1.594, 2.634, 19.56], [10.296, 2.847, 15.353], [9.403, 6.125, 14.134], [5.211, 1.601, 15.947], [10.016, 3.86, 17.863], [10.451, 0.026, 15.133], [2.859, 2.373, 12.63], [1.954, 7.898, 17.885], [0.563, 4.181, 10.857], [1.092, 1.973, 13.362], [9.727, 7.787, 16.132], [1.343, 5.421, 14.586], [8.134, 8.841, 15.801], [6.964, 9.6, 19.967], [8.553, 6.051, 18.226], [1.588, 9.786, 19.579], [8.389, 2.813, 18.247], [1.52, 0.918, 17.625], [9.824, 2.563, 13.591], [3.083, 6.35, 18.334], [9.688, 6.047, 16.753], [6.017, 8.25, 15.994]]}, "run_times": ["melt and quench of 2 cells with the learned potential PET-MAD, 64 runs (164 atoms): 2,582 to 6,351 s each on 4 vCPUs (AMD EPYC, Intel Xeon).", "r²SCAN relaxation, 127 runs (164 atoms): 113 to 1,102 s each on 16 vCPUs (AMD EPYC, Intel Xeon).", "HSE06 single point, 4 runs (164 atoms): 692 to 893 s each on 16 vCPUs (AMD EPYC, Intel Xeon)."]}